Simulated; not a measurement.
{"step": "Rh(CH2CHCH2)(CO)* → Rh(CH2CHCH2)* + CO*", "covered_by": "Cl*, 10 in the cell, or 6.3 a nm²", "face": "MnP-type RhSi(011)", "about": "Part of a network of reactions for the thermal atomic layer deposition of RhSi on itself. The slab was cut from the crystal at rev-vdW-DF2's lattice (a = 5.570, b = 3.107, c = 6.393 Å), and is 7.0 Å thick, with its lowest 50% of atoms held and Si outermost. In rev-vdW-DF2 it had the lowest surface energy of 38 endings of 9 low-index faces that aren't polar, each in its smallest cell, at chemical potentials midway between those of the film's equilibria with its two neighbouring solids. In rev-vdW-DF2's tests of this slab with Cl, CO and an adatom, a finer k-mesh than the energies' moved an energy of adsorption by up to 0.02 eV (1.2%), and more held layers by 0.05 eV (3.8%), where the percentages are of those energies' mean size. The film is taken to be this form of the crystal, though it may grow in another, or be amorphous.", "method": "Plane-wave PAW DFT in our DFT code. rev-vdW-DF2 made the structures and vibrations, from starts that learned potentials proposed, and r²SCAN+rVV10, optB88-vdW and RPBE are single points on those structures. optB88-vdW is close kin to rev-vdW-DF2, so their agreement shows little. RPBE has no dispersion, so it binds large fragments too weakly, to the slab and to each other. A star marks what is adsorbed. Energies are electronic, with no zero-point energy unless they say so. PET-MAD ran with D3 dispersion. The slab is Rh48Si48, with its lowest 48 atoms held, in a cell of 1.58 nm² by 25 Å, with a dipole correction. Its k-mesh is 2×2 shifted for structures and 2×2 shifted for energies, which are extrapolated from a Gaussian smearing of 0.2 eV. Each energy had a search for lower electronic states. rev-vdW-DF2's also tested for a magnet, and the other methods have spin only where it found one. In a bond or a structure the slab's atoms are marked (s) and the layer's (l), and z is from the slab's highest atom under the layer alone. Atoms count as bonded within 1.22 times the sum of their covalent radii plus 0.1 Å, and hollows of different stacking aren't told apart. Wavenumbers are with the slab held still, so by the reduced mass the stretch of a bond to one of its atoms is too low, by up to about half where that atom is much the lighter. The layer is held still too, so the stretch of a heavy atom's bond to one of its light atoms can be several times too low. The layer's copies are spectators, and whatever the equation names is added to them. Every structure has that same count, which stay whole on the slab but are arranged anew, and its energy is taken against the layer alone, as its own search arranged it, which needn't be the lowest way. What is added can squeeze the spectators into the rest of a small cell, which can cost more than on a wide face at this coverage. Only a metal atom that is added, bare or in a complex, may bond to spectators, and not if one of its ligands is their like. Any other bond to one counts as another species, and so as another step. Whether such a layer would form, or last at a process's temperature, isn't tested here. Each reactant and product is at its lowest found, in a cell of its own with the whole layer.", "the_layer_alone_in_rev-vdW-DF2": {"copies_by_their_bonds": {"Cl to 1 Si": 8, "Cl to 2 Rh": 2}}, "search": "The learned potential PET-MAD began 18 scans and 40 guesses with the bonds half made, tried tops in 80 further arrangements of the spectators, and refined the lowest. Another search began from a low pose of Rh(CH2CHCH2)(CO)* that DFT had relaxed, and DFT also tried pulling that apart. DFT tried only the lowest few paths, and a lower one may exist. Moves between sites, of the spectators too, are taken to be faster than the step.", "known_errors": ["Against 15 barriers of small molecules on Ru, Rh, Ir and NiAl, derived from measurements (three are those of functionals that match molecular beams, one of them RPBE), the mean absolute error was 0.41 eV (46% of the mean size) in rev-vdW-DF2, 0.50 (55%) in r²SCAN+rVV10, 0.35 (39%) in optB88-vdW and 0.16 (18%) in RPBE. On average rev-vdW-DF2 put the 7 from the gas 0.56 eV (77%) too low, the 5 splittings on the surface 0.29 eV (31%) too low and the 3 recombinations 0.28 eV (22%) too high. In rev-vdW-DF2, 29 differences between them of over 0.2 eV (0.87 on average) were 58% off, and 86% had the right sign. So rev-vdW-DF2 missed our pass mark (0.2 eV and 25%, with differences under 50% off and 85% right in sign). RPBE met it. Trends between faces are barely tested. No measured case had a halogen, a precursor or a large ligand, or was on Mo or a silicide.", "In all 26 whole reactions that were checked against tabulated enthalpies (of metal halides, carbonyls and RuO₄), all four methods put the way from the gaseous precursor to the film too far uphill, by a mean 1.6 to 1.9 eV a molecule (47% to 57% of the mean size). Their spread doesn't show this error, and how it's shared among the steps is unknown.", "That check is of clean faces. Among spectators only two values were checked, water's binding among O on Ru and CO's barrier to burning among O on Rh (with 0.44 of a layer, against the measured 0.5), and the mean absolute error was 0.18 eV (20% of the mean size) in rev-vdW-DF2, 0.33 (37%) in r²SCAN+rVV10, 0.18 (21%) in optB88-vdW and 0.27 (30%) in RPBE. These are too few for a pass.", "A lower arrangement may exist. A fragment that is no step's reactant has seldom had such a start.", "Of 161 random states and tops on covered faces, a search twice as long from another seed found one lower by over 0.1 eV for 29 (18%), by 1.12 eV at most, and only a higher one for 25. It found one for 1 of the 2 that had none.", "In 14 random cases with no spin in the narrower cells, VASP's r²SCAN+rVV10 gave the saddles' heights over their two ends within 0.008 eV of this program's on average (1.0% of their mean size), and 0.04 eV at worst."], "outcome": "The top is a saddle that was converged on DFT's forces, with a negative curvature along its mode. DFT relaxations from its two sides gave the structures before and after it. Those could stop at 0.05 eV/Å, so either may be a shelf and no true minimum.", "top_above_the_reactants_eV": {"covered": {"rev-vdW-DF2": 1.0, "r²SCAN+rVV10": 1.12, "optB88-vdW": 0.98, "RPBE": 0.98, "range": "0.14 eV, 14% of their mean size (0.14 eV without RPBE)"}}, "top_above_the_products_eV": {"covered": {"rev-vdW-DF2": 1.12, "r²SCAN+rVV10": 1.21, "optB88-vdW": 1.13, "RPBE": 1.21, "range": "0.09 eV, 8% of their mean size (0.09 eV without RPBE)"}}, "reaction_energy_eV": {"covered": {"rev-vdW-DF2": -0.12, "r²SCAN+rVV10": -0.09, "optB88-vdW": -0.16, "RPBE": -0.23, "range": "0.14 eV, 93% of their mean size (0.07 eV without RPBE)", "signs": "agree"}, "clean": {"rev-vdW-DF2": 0.4, "r²SCAN+rVV10": 0.49, "optB88-vdW": 0.44, "RPBE": 0.36}}, "rates": {"about": "By transition-state theory, at kT/h over the highest in free energy of the top and the two sides, with no tunnelling, diffusion or count of equivalent paths. Where two fragments meet, a constant is per site, and is to be multiplied by both coverages. The adsorbate's atoms vibrate harmonically on a rigid slab, with imaginary modes and those under 50 cm⁻¹ raised to that, which understates the entropy of what is loosely bound. They leave out the layer's own vibrations and the entropy of its arrangements.", "°C": [200, 300, 400], "forward": {"rev-vdW-DF2_zero_point_change_to_the_top_eV": -0.04, "rev-vdW-DF2_prefactor_over_the_top_at_300_°C_per_s": "8.1e+12", "log10_rate_constant_per_s": {"rev-vdW-DF2": [2.7, 4.5, 5.8], "r²SCAN+rVV10": [1.4, 3.4, 4.9], "optB88-vdW": [2.9, 4.7, 6.0], "RPBE": [2.9, 4.7, 6.0], "range": [1.5, 1.3, 1.1], "range_without_RPBE": [1.5, 1.3, 1.1]}}, "backward": {"rev-vdW-DF2_zero_point_change_to_the_top_eV": -0.01, "rev-vdW-DF2_prefactor_over_the_top_at_300_°C_per_s": "2.1e+12", "log10_rate_constant_per_s": {"rev-vdW-DF2": [0.5, 2.5, 4.0], "r²SCAN+rVV10": [-0.6, 1.7, 3.3], "optB88-vdW": [0.3, 2.4, 3.9], "RPBE": [-0.5, 1.7, 3.3], "range": [1.1, 0.8, 0.7], "range_without_RPBE": [1.1, 0.8, 0.7]}}}, "in_rev-vdW-DF2": {"apart": {"Rh(CH2CHCH2)(CO)*": "Rh to 4 Rh and 2 Si; C to 1 Rh", "Rh(CH2CHCH2)*": "Rh to 4 Rh and 2 Si", "CO*": "C to 2 Rh"}, "along_the_path": {"before": {"eV_against_the_top_on_the_structures_mesh": -0.7, "parting_Rh1–C10_Å": 2.06, "bonded": "Rh to 3 Rh and 2 Si; C to 1 Rh"}, "top": {"eV_against_the_top_on_the_structures_mesh": 0.0, "parting_Rh1–C10_Å": 3.91, "bonded": "Rh to 4 Rh and 2 Si; C to 2 Rh"}, "after": {"eV_against_the_top_on_the_structures_mesh": -0.56, "parting_Rh1–C10_Å": 4.99, "bonded": "Rh to 4 Rh and 2 Si; C to 1 Rh"}}, "at_the_top": {"bonds_to_the_slab_Å": {"Rh1–Si(s)": [2.25, 2.42], "Rh1–Rh(s)": [2.71, 2.9, 2.92, 2.98], "C10–Rh(s)": [2.04, 2.23]}, "own_bonds_Å": {"Rh1–C2": 2.19, "Rh1–C5": 2.18, "C2–C5": 1.41, "Rh1–C7": 2.2, "C5–C7": 1.41, "C10–O11": 1.16}, "bader_charge_e": -0.47, "bader_charges_e": {"Rh1": -0.31, "C2": -0.12, "C5": -0.05, "C7": -0.11, "C10": 0.84, "O11": -1.06}, "work_function_eV": {"the_layer_alone": 6.02, "with_it": 5.75}, "wavenumbers_cm-1": "128i 90 112 134 142 156 168 183 218 334 340 350 351 397 506 712 749 902 927 941 995 1012 1198 1221 1377 1447 1481 1883 3035 3052 3081 3143 3144", "to_the_nearest_spectators_Å": ["H4–Cl(l) 2.57", "H4–Cl(l) 2.66", "H3–Cl(l) 2.82"], "structure_Å": "Rh1 0.00 0.00 0.75; C2 -0.39 -1.48 2.32; H3 -1.28 -2.10 2.26; H4 0.57 -2.00 2.31; C5 -0.46 -0.18 2.87; H6 -1.42 0.23 3.18; C7 0.66 0.68 2.73; H8 1.68 0.28 2.75; H9 0.55 1.73 2.98; C10 1.69 3.52 0.79; O11 1.93 3.32 1.91; Si(s) 0.22 0.15 -1.66; Rh(s) 0.46 2.45 -0.73; Rh(s) 0.87 -2.18 -1.09; Rh(s) -1.79 -1.20 -0.90; Rh(s) 2.47 0.39 -0.76; Si(s) -1.76 1.30 0.24; Rh(s) 1.94 4.82 -0.76; Cl(l) 3.13 -2.04 2.07; Cl(l) 0.77 -4.64 2.02; Cl(l) -3.98 -1.34 2.02"}}, "notes": ["Rh(CH2CHCH2)(CO)* is bound differently on the clean face (Rh to 4 Rh and 2 Si; C to 1 Si), so the two faces' values are of unlike states.", "The clean face's top is no saddle."], "run_times": ["a search for a fragment's layers with the learned potential PET-MAD (116 atoms): 2,883 s on 16 vCPUs (AMD EPYC).", "anneals by molecular dynamics, and relaxations with a learned potential, and not DFT (106 atoms): 41 s on one shared H100.", "relaxations with a learned potential, and not DFT (106 atoms): 2 s on one shared H100.", "rev-vdW-DF2 relaxation of a slab in our DFT code, 5 runs (106 atoms): 92 to 190 s each on 16 vCPUs (AMD EPYC).", "rev-vdW-DF2 single point on a slab in our DFT code, with a search for lower electronic states, 4 runs (106 to 117 atoms): 30 to 348 s each on 16 vCPUs (AMD EPYC).", "a search for a fragment's poses with the learned potential PET-MAD (107 atoms): 766 s on 16 vCPUs (AMD EPYC).", "a search for a step's saddles with the learned potential PET-MAD, 3 runs (107 to 117 atoms): 934 to 2,412 s each on 16 vCPUs (AMD EPYC, Intel Xeon).", "a search for a fragment's poses among spectators with the learned potential PET-MAD (117 atoms): 463 s on 16 vCPUs (AMD EPYC).", "rev-vdW-DF2 search for a saddle and its ends in our DFT code, with the learned potential PET-MAD choosing the steps, 3 runs (117 atoms): 1,145 to 4,348 s each on 16 vCPUs (AMD EPYC, Intel Xeon).", "r²SCAN+rVV10 single point on a slab in our DFT code, with a search for lower electronic states, 2 runs (106 to 117 atoms): 150 to 602 s each on 16 vCPUs (AMD EPYC, Intel Xeon).", "optB88-vdW single point on a slab in our DFT code, with a search for lower electronic states, 2 runs (106 to 117 atoms): 44 to 69 s each on 16 vCPUs (AMD EPYC, Intel Xeon).", "RPBE single point on a slab in our DFT code, with a search for lower electronic states, 2 runs (106 to 117 atoms): 38 to 72 s each on 16 vCPUs (Intel Xeon).", "rev-vdW-DF2 force constants of an adsorbate by finite differences in our DFT code, 2 runs (117 atoms): 578 to 1,282 s each on 16 vCPUs (AMD EPYC, Intel Xeon)."]}